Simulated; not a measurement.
{"formula": "Fe6Rh5Ir", "space_group": "Immm", "property": "orbital make-up of the electronic states", "method": {"name": "r²SCAN, with Löwdin's projections of the states", "program": "our DFT code", "known_error": "In our tests on 61 crystals, our DFT code and VASP agreed within 0.05 eV on a centre and 1 point on a share nine times in ten, but another choice of orbitals often changes a share by 10 to 60% of itself, and typically moves a centre by 0.1 eV, or by 0.3 for an early metal's d and 0.7 for a metal's p."}, "notes": ["Our DFT code projects the states on free atoms' orbitals, made orthogonal by Löwdin's method, and our own script averages over energy, so counts and shares are approximate.", "A shell's centre is the mean energy of the middle 80% of its filled states, over all its element's atoms, and its marks are the means around their 10% and 90% points. Its count includes its share of the bonds, so a formally empty shell has one too.", "Energies are from the Fermi level, and states are counted down to −12 eV. A shell may have gaps between its marks, so its centre is a mean and needn't be a level. Weight in a distant band can pull a mark far out, and the centre too.", "Densities of states are of both spins, and are converged to about 5%, except beside narrow peaks and in dips. Those at the Fermi level are averaged over about 0.1 eV, so beside a steep edge they take in its tail.", "The rest of the states lies in shells that aren't named, such as most elements' outer s, or in no orbital, as between the atoms. Most metals' empty p shells aren't projected on, so their neighbours' counts and shares take in part of that weight.", "These states are calculated without spin–orbit coupling, which would split Ir 5d.", "The remaining notes are on the crystal's structure and ground state.", "r²SCAN puts the magnetic metals Cr, Fe and Co too low in energy beside many of their compounds, so one that has been made can seem unstable, most of all where that element is among its competing phases.", "The magnetic orders were compared without spin–orbit coupling, which is strong on Rh and Ir, and can change which is lowest.", "r²SCAN can give a metal moments that are too large, or that the real one lacks, and can choose the wrong order."], "caution": "The crystal's structure or ground state is in some doubt; see the notes after the results.", "structure": {"cell": {"a": 4.236, "b": 5.988, "c": 12.712}, "sites": [["Fe", "4g", 0, 0.2498, 0], ["Fe", "8l", 0, 0.2501, 0.3334], ["Rh", "2b", 0, 0.5, 0.5], ["Rh", "4i", 0, 0, 0.1671], ["Rh", "4j", 0.5, 0, 0.3326], ["Ir", "2c", 0.5, 0.5, 0]], "relaxed_in": "r²SCAN", "starting_structure": "a calculated one from the Alexandria database"}, "values": {"filled_shells": {"Fe 3d": {"electrons_per_atom": 6.4, "centre_eV": -4.03, "lower_mark_eV": -5.9, "upper_mark_eV": -1.6}, "Rh 4d": {"electrons_per_atom": 8.4, "centre_eV": -3.35, "lower_mark_eV": -5.7, "upper_mark_eV": -1.6}, "Ir 5d": {"electrons_per_atom": 8.2, "centre_eV": -3.49, "lower_mark_eV": -5.9, "upper_mark_eV": -1.4}}, "states_at_the_fermi_level_per_eV_per_atom": 0.84, "mean_states_per_eV_per_atom_in_ranges_from_the_fermi_level": {"−1.5 to 0 eV": 0.51, "−0.3 to 0 eV": 0.5, "0 to 0.3 eV": 1.06, "0 to 1.5 eV": 1.25}, "shares_at_the_fermi_level_percent": {"Fe 3d": 76, "Rh 4d": 14, "Ir 5d": 2, "the rest": 8}, "states_at_the_fermi_level_per_eV_per_atom_of_its_element": {"Fe 3d": 1.28, "Rh 4d": 0.29, "Ir 5d": 0.18}}, "ground_state": {"method": "r²SCAN", "program": "our DFT code", "energy_above_hull_meV_per_atom": 7, "magnetic_order": "ferromagnetic"}, "notes_on_the_results": {"notes": ["Within 1.5 eV of the Fermi level the density of states, per eV and atom and averaged over about 0.1 eV, is highest (1.46) at +1.10 eV. Within 1.5 eV of the Fermi level it is lowest (0.15) at −0.65 eV.", "The remaining notes are on the crystal's structure and ground state.", "The crystal's relaxation moved far from the starting structure."]}, "run_times": {"this_property": ["Our DFT code, r²SCAN single point with density of states (12 atoms, 9×9×9 k-mesh, 16×16×16 k-mesh for the density of states, spin-polarised): 3.2 min on 16 vCPUs (Intel Xeon)."]}}